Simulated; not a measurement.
{"material": "amorphous Al₀.₉Ga₀.₁O₁.₅ on 4H-SiC", "family": "amorphous insulators on GaN and silicon carbide", "design": {"channel": "4H-SiC", "host": "Al", "guest": "Ga", "share": 0.1, "nitrogen": 0}, "what": "one periodic stack of amorphous Al₀.₉Ga₀.₁O₁.₅ and 4H-SiC(0001), with two interfaces", "formula": "Al41Ga5C120H24O81Si120", "method": "Quenched from the melt with the learned potential PET-MAD, and partly relaxed in r²SCAN with the channel's inner planes held. The barriers use this stack's line-up, HSE06 edges for the channel, and dielectric-dependent PBE0 edges for the vibrating glass. The channel is two mirrored halves, whose backs are capped with hydrogen and face each other across a gap.", "check_against_measurements": {"summary": "Barriers for holes were compared with 18 photoemission values from three groups, mostly of simple oxides on GaN. A change of insulator within one group's values was 0.63 eV off, against 1.03 eV for predicting no change, but among the metal oxides alone it was hardly better than predicting no change. Barriers for electrons failed the same check (1.6 eV off, no better than no change), and oxynitrides, the interface's own dipole and the other properties are unchecked.", "properties": {"barrier for holes": {"bar": "missed, with an error in a change of 0.63 eV, where 0.5 was allowed and predicting no change gives 1.03", "least_change_taken_as_resolved": "0.65 eV"}}, "failed": {"barrier for electrons": "an error in a change of 1.63 eV, against a bar of 0.50 and 1.60 for predicting no change"}}, "caveats": ["The hybrid's gaps of these glasses can miss those of real films by about 2 eV either way. Silica's is 9.9 eV against a measured 8.9 (Afanas'ev and Stesmans, 2000), and MgO's barriers on GaN are 2.3 eV for holes and 0.1 for electrons, against a measured 1.2 and 2.8 (Supardan and colleagues, 2019)."], "caution": "Some of these results are doubtful; see the notes after them.", "against_photoemission": "This very pair wasn't compared. In the check's Al₂O₃ on 4H-SiC, the insulator's conduction edge over the channel's valence edge is 0.82 eV below one group's measured value, and the barrier for holes is 0.71 eV above one group's measured value. This design may miss by another amount.", "quench_ps": 13.8, "barriers_ev": {"electrons": 0.297, "holes": 3.367}, "r2scan_gap_at_one_k_point_ev": 2.43, "largest_force_left_ev_angstrom": 0.076, "structure_from_learned_potential": {"lattice_angstrom": [[9.228, 5.328, 0.0], [-9.228, 5.328, 0.0], [0.0, 0.0, 44.726]], "sites_fractional": [["Si", 0.9989, 0.5006, 0.6122], ["Si", 0.1629, 0.8333, 0.6144], ["Si", 1.0, 0.9998, 0.612], ["Si", 0.1665, 0.3347, 0.6121], ["Si", 0.334, 0.6729, 0.614], ["Si", 0.3357, 0.1768, 0.616], ["Si", 0.4984, 0.5022, 0.6107], ["Si", 0.6695, 0.8309, 0.6127], ["Si", 0.5083, 0.0018, 0.6141], ["Si", 0.6642, 0.333, 0.614], ["Si", 0.8308, 0.6632, 0.6118], ["Si", 0.8393, 0.1686, 0.6134], ["C", 0.1666, 0.6692, 0.5991], ["C", 0.3364, 0.0039, 0.6026], ["C", 0.168, 0.1676, 0.5989], ["C", 0.3319, 0.5037, 0.5988], ["C", 0.503, 0.8346, 0.599], ["C", 0.5002, 0.3352, 0.5988], ["C", 0.6671, 0.6658, 0.5978], ["C", 0.8331, 0.0004, 0.5986], ["C", 0.6705, 0.1689, 0.5999], ["C", 0.8309, 0.498, 0.5985], ["C", 0.9979, 0.8314, 0.5986], ["C", 0.0004, 0.3343, 0.5985], ["Si", 0.1668, 0.6674, 0.5569], ["Si", 0.3339, 0.0009, 0.558], ["Si", 0.1674, 0.1669, 0.5568], ["Si", 0.3328, 0.5009, 0.5565], ["Si", 0.5004, 0.8337, 0.5567], ["Si", 0.4998, 0.3332, 0.5567], ["Si", 0.6669, 0.6666, 0.5559], ["Si", 0.8329, 0.0002, 0.5565], ["Si", 0.6674, 0.167, 0.557], ["Si", 0.8325, 0.4994, 0.5564], ["Si", 0.9996, 0.8326, 0.5565], ["Si", 0.9998, 0.3331, 0.5564], ["C", 0.1667, 0.5, 0.5425], ["C", 0.3333, 0.8333, 0.5425], ["C", 0.1667, 1.0, 0.5425], ["C", 0.3333, 0.3333, 0.5425], ["C", 0.5, 0.6667, 0.5425], ["C", 0.5, 0.1667, 0.5425], ["C", 0.6667, 0.5, 0.5425], ["C", 0.8333, 0.8333, 0.5425], ["C", 0.6667, 1.0, 0.5425], ["C", 0.8333, 0.3333, 0.5425], ["C", 0.0, 0.6667, 0.5425], ["C", 0.0, 0.1667, 0.5425], ["Si", 0.1667, 0.5, 0.5001], ["Si", 0.3333, 0.8333, 0.5001], ["Si", 0.1667, 1.0, 0.5001], ["Si", 0.3333, 0.3333, 0.5001], ["Si", 0.5, 0.6667, 0.5001], ["Si", 0.5, 0.1667, 0.5001], ["Si", 0.6667, 0.5, 0.5001], ["Si", 0.8333, 0.8333, 0.5001], ["Si", 0.6667, 1.0, 0.5001], ["Si", 0.8333, 0.3333, 0.5001], ["Si", 0.0, 0.6667, 0.5001], ["Si", 0.0, 0.1667, 0.5001], ["C", 0.1667, 0.6667, 0.486], ["C", 0.3333, 0.0, 0.486], ["C", 0.1667, 0.1667, 0.486], ["C", 0.3333, 0.5, 0.486], ["C", 0.5, 0.8333, 0.486], ["C", 0.5, 0.3333, 0.486], ["C", 0.6667, 0.6667, 0.486], ["C", 0.8333, 0.0, 0.486], ["C", 0.6667, 0.1667, 0.486], ["C", 0.8333, 0.5, 0.486], ["C", 0.0, 0.8333, 0.486], ["C", 0.0, 0.3333, 0.486], ["Si", 0.1667, 0.6667, 0.4438], ["Si", 0.3333, 0.0, 0.4438], ["Si", 0.1667, 0.1667, 0.4438], ["Si", 0.3333, 0.5, 0.4438], ["Si", 0.5, 0.8333, 0.4438], ["Si", 0.5, 0.3333, 0.4438], ["Si", 0.6667, 0.6667, 0.4438], ["Si", 0.8333, 0.0, 0.4438], ["Si", 0.6667, 0.1667, 0.4438], ["Si", 0.8333, 0.5, 0.4438], ["Si", 0.0, 0.8333, 0.4438], ["Si", 0.0, 0.3333, 0.4438], ["C", 1.0, 0.5, 0.4299], ["C", 0.1667, 0.8333, 0.4299], ["C", 0.0, 0.0, 0.4299], ["C", 0.1667, 0.3333, 0.4299], ["C", 0.3333, 0.6667, 0.4299], ["C", 0.3333, 0.1667, 0.4299], ["C", 0.5, 0.5, 0.4299], ["C", 0.6667, 0.8333, 0.4299], ["C", 0.5, 1.0, 0.4299], ["C", 0.6667, 0.3333, 0.4299], ["C", 0.8333, 0.6667, 0.4299], ["C", 0.8333, 0.1667, 0.4299], ["Si", 1.0, 0.5, 0.3875], ["Si", 0.1667, 0.8333, 0.3875], ["Si", 0.0, 0.0, 0.3875], ["Si", 0.1667, 0.3333, 0.3875], ["Si", 0.3333, 0.6667, 0.3875], ["Si", 0.3333, 0.1667, 0.3875], ["Si", 0.5, 0.5, 0.3875], ["Si", 0.6667, 0.8333, 0.3875], ["Si", 0.5, 1.0, 0.3875], ["Si", 0.6667, 0.3333, 0.3875], ["Si", 0.8333, 0.6667, 0.3875], ["Si", 0.8333, 0.1667, 0.3875], ["C", 0.1667, 0.6667, 0.3734], ["C", 0.3333, 0.0, 0.3734], ["C", 0.1667, 0.1667, 0.3734], ["C", 0.3333, 0.5, 0.3734], ["C", 0.5, 0.8333, 0.3734], ["C", 0.5, 0.3333, 0.3734], ["C", 0.6667, 0.6667, 0.3734], ["C", 0.8333, 0.0, 0.3734], ["C", 0.6667, 0.1667, 0.3734], ["C", 0.8333, 0.5, 0.3734], ["C", 0.0, 0.8333, 0.3734], ["C", 0.0, 0.3333, 0.3734], ["H", 0.1667, 0.6667, 0.3495], ["H", 0.3333, 0.0, 0.3495], ["H", 0.1667, 0.1667, 0.3495], ["H", 0.3333, 0.5, 0.3495], ["H", 0.5, 0.8333, 0.3495], ["H", 0.5, 0.3333, 0.3495], ["H", 0.6667, 0.6667, 0.3495], ["H", 0.8333, 0.0, 0.3495], ["H", 0.6667, 0.1667, 0.3495], ["H", 0.8333, 0.5, 0.3495], ["H", 0.0, 0.8333, 0.3495], ["H", 0.0, 0.3333, 0.3495], ["Si", 0.0, 0.5063, 0.999], ["Si", 0.1652, 0.8381, 0.0002], ["Si", 0.9998, 0.0042, 0.0008], ["Si", 0.1642, 0.3336, 0.9989], ["Si", 0.3286, 0.6675, 0.002], ["Si", 0.3341, 0.1732, 0.9991], ["Si", 0.5028, 0.5077, 1.0], ["Si", 0.6646, 0.8351, 0.0005], ["Si", 0.5013, 0.0006, 0.0016], ["Si", 0.6671, 0.3326, 0.9986], ["Si", 0.8343, 0.6795, 0.9988], ["Si", 0.8362, 0.169, 0.0017], ["C", 0.1639, 0.6694, 0.0146], ["C", 0.3352, 0.0046, 0.0132], ["C", 0.1666, 0.1697, 0.014], ["C", 0.331, 0.5005, 0.0134], ["C", 0.4982, 0.833, 0.0146], ["C", 0.503, 0.3381, 0.0129], ["C", 0.6671, 0.6721, 0.0147], ["C", 0.8314, 0.0007, 0.0146], ["C", 0.6678, 0.1681, 0.0145], ["C", 0.8321, 0.5052, 0.0115], ["C", 0.0013, 0.8391, 0.0145], ["C", 0.0001, 0.3386, 0.0136], ["Si", 0.1656, 0.6666, 0.0566], ["Si", 0.3335, 0.001, 0.056], ["Si", 0.1668, 0.1672, 0.0561], ["Si", 0.3326, 0.4995, 0.0561], ["Si", 0.5, 0.8331, 0.0569], ["Si", 0.5008, 0.3343, 0.0557], ["Si", 0.667, 0.6677, 0.0564], ["Si", 0.8328, 0.9997, 0.0567], ["Si", 0.6669, 0.1671, 0.0566], ["Si", 0.8329, 0.5011, 0.0553], ["Si", 0.0002, 0.8343, 0.0564], ["Si", 0.0003, 0.3347, 0.0561], ["C", 0.1667, 0.5, 0.0702], ["C", 0.3333, 0.8333, 0.0702], ["C", 0.1667, 1.0, 0.0702], ["C", 0.3333, 0.3333, 0.0702], ["C", 0.5, 0.6667, 0.0702], ["C", 0.5, 0.1667, 0.0702], ["C", 0.6667, 0.5, 0.0702], ["C", 0.8333, 0.8333, 0.0702], ["C", 0.6667, 1.0, 0.0702], ["C", 0.8333, 0.3333, 0.0702], ["C", 0.0, 0.6667, 0.0702], ["C", 0.0, 0.1667, 0.0702], ["Si", 0.1667, 0.5, 0.1126], ["Si", 0.3333, 0.8333, 0.1126], ["Si", 0.1667, 1.0, 0.1126], ["Si", 0.3333, 0.3333, 0.1126], ["Si", 0.5, 0.6667, 0.1126], ["Si", 0.5, 0.1667, 0.1126], ["Si", 0.6667, 0.5, 0.1126], ["Si", 0.8333, 0.8333, 0.1126], ["Si", 0.6667, 1.0, 0.1126], ["Si", 0.8333, 0.3333, 0.1126], ["Si", 0.0, 0.6667, 0.1126], ["Si", 0.0, 0.1667, 0.1126], ["C", 0.1667, 0.6667, 0.1267], ["C", 0.3333, 0.0, 0.1267], ["C", 0.1667, 0.1667, 0.1267], ["C", 0.3333, 0.5, 0.1267], ["C", 0.5, 0.8333, 0.1267], ["C", 0.5, 0.3333, 0.1267], ["C", 0.6667, 0.6667, 0.1267], ["C", 0.8333, 0.0, 0.1267], ["C", 0.6667, 0.1667, 0.1267], ["C", 0.8333, 0.5, 0.1267], ["C", 0.0, 0.8333, 0.1267], ["C", 0.0, 0.3333, 0.1267], ["Si", 0.1667, 0.6667, 0.1689], ["Si", 0.3333, 0.0, 0.1689], ["Si", 0.1667, 0.1667, 0.1689], ["Si", 0.3333, 0.5, 0.1689], ["Si", 0.5, 0.8333, 0.1689], ["Si", 0.5, 0.3333, 0.1689], ["Si", 0.6667, 0.6667, 0.1689], ["Si", 0.8333, 0.0, 0.1689], ["Si", 0.6667, 0.1667, 0.1689], ["Si", 0.8333, 0.5, 0.1689], ["Si", 0.0, 0.8333, 0.1689], ["Si", 0.0, 0.3333, 0.1689], ["C", 1.0, 0.5, 0.1828], ["C", 0.1667, 0.8333, 0.1828], ["C", 0.0, 0.0, 0.1828], ["C", 0.1667, 0.3333, 0.1828], ["C", 0.3333, 0.6667, 0.1828], ["C", 0.3333, 0.1667, 0.1828], ["C", 0.5, 0.5, 0.1828], ["C", 0.6667, 0.8333, 0.1828], ["C", 0.5, 1.0, 0.1828], ["C", 0.6667, 0.3333, 0.1828], ["C", 0.8333, 0.6667, 0.1828], ["C", 0.8333, 0.1667, 0.1828], ["Si", 1.0, 0.5, 0.2252], ["Si", 0.1667, 0.8333, 0.2252], ["Si", 0.0, 0.0, 0.2252], ["Si", 0.1667, 0.3333, 0.2252], ["Si", 0.3333, 0.6667, 0.2252], ["Si", 0.3333, 0.1667, 0.2252], ["Si", 0.5, 0.5, 0.2252], ["Si", 0.6667, 0.8333, 0.2252], ["Si", 0.5, 1.0, 0.2252], ["Si", 0.6667, 0.3333, 0.2252], ["Si", 0.8333, 0.6667, 0.2252], ["Si", 0.8333, 0.1667, 0.2252], ["C", 0.1667, 0.6667, 0.2393], ["C", 0.3333, 0.0, 0.2393], ["C", 0.1667, 0.1667, 0.2393], ["C", 0.3333, 0.5, 0.2393], ["C", 0.5, 0.8333, 0.2393], ["C", 0.5, 0.3333, 0.2393], ["C", 0.6667, 0.6667, 0.2393], ["C", 0.8333, 0.0, 0.2393], ["C", 0.6667, 0.1667, 0.2393], ["C", 0.8333, 0.5, 0.2393], ["C", 0.0, 0.8333, 0.2393], ["C", 0.0, 0.3333, 0.2393], ["H", 0.1667, 0.6667, 0.2632], ["H", 0.3333, 0.0, 0.2632], ["H", 0.1667, 0.1667, 0.2632], ["H", 0.3333, 0.5, 0.2632], ["H", 0.5, 0.8333, 0.2632], ["H", 0.5, 0.3333, 0.2632], ["H", 0.6667, 0.6667, 0.2632], ["H", 0.8333, 0.0, 0.2632], ["H", 0.6667, 0.1667, 0.2632], ["H", 0.8333, 0.5, 0.2632], ["H", 0.0, 0.8333, 0.2632], ["H", 0.0, 0.3333, 0.2632], ["Al", 0.6302, 0.2991, 0.6887], ["O", 0.0762, 0.6723, 0.7012], ["Al", 0.47, 0.6965, 0.8755], ["O", 0.5355, 0.4652, 0.809], ["Ga", 0.1743, 0.574, 0.7121], ["O", 0.1, 0.4153, 0.8093], ["O", 0.3768, 0.932, 0.8054], ["O", 0.6329, 0.079, 0.9113], ["O", 0.3469, 0.839, 0.9216], ["O", 0.739, 0.7255, 0.9131], ["O", 0.4709, 0.6855, 0.9156], ["O", 0.9972, 0.9977, 0.6478], ["Al", 0.1241, 0.6414, 0.871], ["O", 0.0966, 0.9248, 0.8047], ["O", 0.066, 0.9381, 0.7025], ["Al", 0.7992, 0.4824, 0.8513], ["Al", 0.9893, 0.8243, 0.8364], ["Al", 0.4886, 0.4497, 0.8469], ["O", 0.2576, 0.9864, 0.7528], ["Al", 0.6502, 0.0267, 0.8741], ["O", 0.6039, 0.9093, 0.6962], ["O", 0.5103, 0.9785, 0.7493], ["O", 0.7843, 0.1604, 0.8521], ["O", 0.8502, 0.665, 0.8569], ["O", 0.1852, 0.4849, 0.7483], ["Al", 0.5643, 0.5953, 0.9287], ["O", 0.8533, 0.166, 0.651], ["Al", 0.1856, 0.7088, 0.9434], ["O", 0.0232, 0.3869, 0.7002], ["O", 0.6726, 0.3027, 0.9622], ["O", 0.7035, 0.5184, 0.7608], ["O", 0.7244, 0.1989, 0.7958], ["Al", 0.9334, 0.4594, 0.9253], ["Al", 0.0792, 0.4998, 0.7782], ["O", 0.1605, 0.8312, 0.9642], ["O", 0.0565, 0.2256, 0.8629], ["Al", 0.0207, 0.0792, 0.8865], ["O", 0.1263, 0.6813, 0.7815], ["O", 0.8382, 0.1653, 0.964], ["O", 0.3138, 0.7009, 0.8608], ["Al", 0.0841, 0.0774, 0.7868], ["O", 0.4988, 0.5134, 0.6477], ["O", 0.4182, 0.4191, 0.7535], ["O", 0.3458, 0.2138, 0.6518], ["Al", 0.8141, 0.1178, 0.8131], ["O", 0.0873, 0.6204, 0.9098], ["O", 0.2358, 0.3282, 0.6999], ["Al", 0.1617, 0.8569, 0.6886], ["O", 0.139, 0.1809, 0.7512], ["O", 0.9463, 0.9214, 0.8642], ["O", 0.6796, 0.8138, 0.649], ["Al", 0.7579, 0.7637, 0.8735], ["O", 0.1454, 0.3176, 0.9629], ["Al", 0.3805, 0.3671, 0.6742], ["O", 0.5756, 0.619, 0.864], ["O", 0.8851, 0.0196, 0.9154], ["Al", 0.9083, 0.9167, 0.68], ["O", 0.3415, 0.6969, 0.6501], ["Al", 0.4286, 0.8341, 0.6769], ["Al", 0.7325, 0.3577, 0.7791], ["Al", 0.3323, 0.8626, 0.8416], ["O", 0.4817, 0.4187, 0.9137], ["O", 0.9824, 0.13, 0.8097], ["O", 0.989, 0.4958, 0.6482], ["O", 0.9554, 0.3088, 0.915], ["Al", 0.2038, 0.8669, 0.7826], ["O", 0.5095, 0.5305, 0.9645], ["Al", 0.5898, 0.5541, 0.7366], ["O", 0.8349, 0.7167, 0.9638], ["O", 0.9217, 0.9497, 0.7612], ["O", 0.6544, 0.3267, 0.6504], ["O", 0.5431, 0.5057, 0.6985], ["Al", 0.7537, 0.8533, 0.7796], ["O", 0.8942, 0.3991, 0.7573], ["Al", 0.8328, 0.861, 0.9421], ["Ga", 0.9461, 0.3021, 0.8734], ["Al", 0.7171, 0.5794, 0.7978], ["O", 0.3357, 0.1841, 0.9634], ["O", 0.3689, 0.6965, 0.709], ["O", 0.6797, 0.9492, 0.7977], ["Al", 0.0528, 0.2588, 0.6792], ["O", 0.4787, 0.2182, 0.7111], ["O", 0.1679, 0.3368, 0.6484], ["Al", 0.6554, 0.6525, 0.6704], ["O", 0.5391, 0.9989, 0.6512], ["Al", 0.0228, 0.0343, 0.7289], ["O", 0.6436, 0.8635, 0.8709], ["O", 0.7221, 0.2004, 0.7016], ["Al", 0.4239, 0.3161, 0.7845], ["O", 0.7976, 0.76, 0.8072], ["O", 0.7721, 0.4192, 0.9073], ["O", 0.5289, 0.2277, 0.7781], ["Al", 0.7037, 0.0685, 0.6754], ["O", 0.1393, 0.8239, 0.6504], ["O", 0.471, 0.9938, 0.8645], ["Al", 0.4826, 0.815, 0.9438], ["O", 0.7909, 0.4595, 0.7021], ["O", 0.3442, 0.9254, 0.6965], ["Al", 0.0053, 0.1784, 0.9403], ["Al", 0.5908, 0.3502, 0.8996], ["O", 0.1545, 0.1739, 0.9145], ["O", 0.8138, 0.6468, 0.6498], ["Al", 0.8655, 0.358, 0.7186], ["Al", 0.2447, 0.3594, 0.7388], ["O", 0.614, 0.7323, 0.7527], ["Ga", 0.4275, 0.0109, 0.9045], ["O", 0.7958, 0.4776, 0.8114], ["O", 0.9803, 0.0103, 0.9642], ["O", 0.5262, 0.9945, 0.9643], ["Al", 0.6801, 0.1525, 0.9479], ["O", 0.145, 0.7986, 0.8516], ["O", 0.657, 0.8382, 0.9619], ["O", 0.9399, 0.0859, 0.6993], ["O", 0.4312, 0.1772, 0.9076], ["O", 0.6064, 0.3797, 0.8606], ["Al", 0.5447, 0.0566, 0.7856], ["Al", 0.1613, 0.3068, 0.8269], ["Ga", 0.9195, 0.5787, 0.673], ["O", 0.3252, 0.6864, 0.9649], ["O", 0.7768, 0.7635, 0.6983], ["O", 0.9643, 0.4763, 0.8603], ["O", 0.0159, 0.5277, 0.9615], ["Al", 0.4042, 0.0475, 0.7278], ["Al", 0.3304, 0.247, 0.9283], ["O", 0.3146, 0.41, 0.8502], ["Ga", 0.5287, 0.826, 0.7326], ["O", 0.2541, 0.2285, 0.8031]]}, "structure_after_r2scan": {"lattice_angstrom": [[9.228, 5.328, 0.0], [-9.228, 5.328, 0.0], [0.0, 0.0, 44.726]], "sites_fractional": [["Si", 0.9998, 0.4996, 0.6122], ["Si", 0.1639, 0.8315, 0.6145], ["Si", 0.0038, 0.0026, 0.6117], ["Si", 0.169, 0.3349, 0.6116], ["Si", 0.3349, 0.6709, 0.6131], ["Si", 0.3367, 0.1741, 0.6153], ["Si", 0.4994, 0.5013, 0.6103], ["Si", 0.6746, 0.8326, 0.6124], ["Si", 0.5094, 0.999, 0.6149], ["Si", 0.664, 0.3302, 0.6137], ["Si", 0.8323, 0.6624, 0.6121], ["Si", 0.8395, 0.1674, 0.613], ["C", 0.1672, 0.6679, 0.5989], ["C", 0.3376, 0.0018, 0.6027], ["C", 0.1701, 0.168, 0.5984], ["C", 0.3333, 0.5027, 0.5983], ["C", 0.5058, 0.8336, 0.5991], ["C", 0.5014, 0.3345, 0.5985], ["C", 0.6687, 0.6656, 0.5981], ["C", 0.8358, 0.001, 0.5982], ["C", 0.6706, 0.1667, 0.5999], ["C", 0.8315, 0.4972, 0.5988], ["C", 0.999, 0.8319, 0.599], ["C", 0.002, 0.3338, 0.5986], ["Si", 0.1667, 0.6671, 0.5568], ["Si", 0.3343, 0.0004, 0.558], ["Si", 0.1676, 0.1668, 0.5565], ["Si", 0.3328, 0.5005, 0.5562], ["Si", 0.5012, 0.8336, 0.5568], ["Si", 0.5, 0.333, 0.5565], ["Si", 0.6672, 0.6666, 0.556], ["Si", 0.8333, 0.0002, 0.5563], ["Si", 0.6673, 0.1664, 0.5571], ["Si", 0.8325, 0.4994, 0.5565], ["Si", 0.9996, 0.8326, 0.5567], ["Si", 0.0001, 0.3331, 0.5564], ["C", 0.1667, 0.5, 0.5425], ["C", 0.3333, 0.8333, 0.5425], ["C", 0.1667, 1.0, 0.5425], ["C", 0.3333, 0.3333, 0.5425], ["C", 0.5, 0.6667, 0.5425], ["C", 0.5, 0.1667, 0.5425], ["C", 0.6667, 0.5, 0.5425], ["C", 0.8333, 0.8333, 0.5425], ["C", 0.6667, 1.0, 0.5425], ["C", 0.8333, 0.3333, 0.5425], ["C", 0.0, 0.6667, 0.5425], ["C", 0.0, 0.1667, 0.5425], ["Si", 0.1667, 0.5, 0.5001], ["Si", 0.3333, 0.8333, 0.5001], ["Si", 0.1667, 1.0, 0.5001], ["Si", 0.3333, 0.3333, 0.5001], ["Si", 0.5, 0.6667, 0.5001], ["Si", 0.5, 0.1667, 0.5001], ["Si", 0.6667, 0.5, 0.5001], ["Si", 0.8333, 0.8333, 0.5001], ["Si", 0.6667, 1.0, 0.5001], ["Si", 0.8333, 0.3333, 0.5001], ["Si", 0.0, 0.6667, 0.5001], ["Si", 0.0, 0.1667, 0.5001], ["C", 0.1667, 0.6667, 0.486], ["C", 0.3333, 0.0, 0.486], ["C", 0.1667, 0.1667, 0.486], ["C", 0.3333, 0.5, 0.486], ["C", 0.5, 0.8333, 0.486], ["C", 0.5, 0.3333, 0.486], ["C", 0.6667, 0.6667, 0.486], ["C", 0.8333, 0.0, 0.486], ["C", 0.6667, 0.1667, 0.486], ["C", 0.8333, 0.5, 0.486], ["C", 0.0, 0.8333, 0.486], ["C", 0.0, 0.3333, 0.486], ["Si", 0.1667, 0.6667, 0.4438], ["Si", 0.3333, 0.0, 0.4438], ["Si", 0.1667, 0.1667, 0.4438], ["Si", 0.3333, 0.5, 0.4438], ["Si", 0.5, 0.8333, 0.4438], ["Si", 0.5, 0.3333, 0.4438], ["Si", 0.6667, 0.6667, 0.4438], ["Si", 0.8333, 0.0, 0.4438], ["Si", 0.6667, 0.1667, 0.4438], ["Si", 0.8333, 0.5, 0.4438], ["Si", 0.0, 0.8333, 0.4438], ["Si", 0.0, 0.3333, 0.4438], ["C", 1.0, 0.5, 0.4299], ["C", 0.1667, 0.8333, 0.4299], ["C", 0.0, 0.0, 0.4299], ["C", 0.1667, 0.3333, 0.4299], ["C", 0.3333, 0.6667, 0.4299], ["C", 0.3333, 0.1667, 0.4299], ["C", 0.5, 0.5, 0.4299], ["C", 0.6667, 0.8333, 0.4299], ["C", 0.5, 1.0, 0.4299], ["C", 0.6667, 0.3333, 0.4299], ["C", 0.8333, 0.6667, 0.4299], ["C", 0.8333, 0.1667, 0.4299], ["Si", 1.0, 0.5, 0.3875], ["Si", 0.1667, 0.8333, 0.3875], ["Si", 0.0, 0.0, 0.3875], ["Si", 0.1667, 0.3333, 0.3875], ["Si", 0.3333, 0.6667, 0.3875], ["Si", 0.3333, 0.1667, 0.3875], ["Si", 0.5, 0.5, 0.3875], ["Si", 0.6667, 0.8333, 0.3875], ["Si", 0.5, 1.0, 0.3875], ["Si", 0.6667, 0.3333, 0.3875], ["Si", 0.8333, 0.6667, 0.3875], ["Si", 0.8333, 0.1667, 0.3875], ["C", 0.1667, 0.6667, 0.3734], ["C", 0.3333, 0.0, 0.3734], ["C", 0.1667, 0.1667, 0.3734], ["C", 0.3333, 0.5, 0.3734], ["C", 0.5, 0.8333, 0.3734], ["C", 0.5, 0.3333, 0.3734], ["C", 0.6667, 0.6667, 0.3734], ["C", 0.8333, 0.0, 0.3734], ["C", 0.6667, 0.1667, 0.3734], ["C", 0.8333, 0.5, 0.3734], ["C", 0.0, 0.8333, 0.3734], ["C", 0.0, 0.3333, 0.3734], ["H", 0.1667, 0.6667, 0.3495], ["H", 0.3333, 0.0, 0.3495], ["H", 0.1667, 0.1667, 0.3495], ["H", 0.3333, 0.5, 0.3495], ["H", 0.5, 0.8333, 0.3495], ["H", 0.5, 0.3333, 0.3495], ["H", 0.6667, 0.6667, 0.3495], ["H", 0.8333, 0.0, 0.3495], ["H", 0.6667, 0.1667, 0.3495], ["H", 0.8333, 0.5, 0.3495], ["H", 0.0, 0.8333, 0.3495], ["H", 0.0, 0.3333, 0.3495], ["Si", 0.9988, 0.5003, 0.9998], ["Si", 0.1633, 0.8329, 0.9996], ["Si", 0.998, 0.0004, 0.0005], ["Si", 0.1622, 0.3286, 0.9987], ["Si", 0.3287, 0.6644, 0.0018], ["Si", 0.3321, 0.1685, 0.9992], ["Si", 0.5004, 0.5031, 0.0001], ["Si", 0.6638, 0.8316, 0.0001], ["Si", 0.5004, 0.9982, 0.0006], ["Si", 0.6602, 0.3269, 0.9995], ["Si", 0.832, 0.6737, 0.9987], ["Si", 0.8331, 0.1676, 0.0004], ["C", 0.1633, 0.6658, 0.0145], ["C", 0.3333, 0.0003, 0.0127], ["C", 0.1648, 0.1655, 0.014], ["C", 0.3292, 0.4971, 0.0132], ["C", 0.4978, 0.8308, 0.0142], ["C", 0.4987, 0.3345, 0.0137], ["C", 0.6657, 0.6685, 0.0146], ["C", 0.8301, 0.9995, 0.0138], ["C", 0.666, 0.1645, 0.0146], ["C", 0.8301, 0.5006, 0.0115], ["C", 0.9998, 0.8352, 0.0141], ["C", 0.9985, 0.3339, 0.0136], ["Si", 0.1657, 0.6662, 0.0565], ["Si", 0.3333, 0.0002, 0.0557], ["Si", 0.1665, 0.1664, 0.0561], ["Si", 0.3321, 0.4987, 0.0559], ["Si", 0.5, 0.8328, 0.0566], ["Si", 0.4998, 0.3336, 0.0559], ["Si", 0.6667, 0.6672, 0.0563], ["Si", 0.8324, 0.9996, 0.0563], ["Si", 0.6666, 0.1662, 0.0565], ["Si", 0.8325, 0.5003, 0.0553], ["Si", 0.0001, 0.8338, 0.0561], ["Si", 0.9998, 0.3335, 0.0561], ["C", 0.1667, 0.5, 0.0702], ["C", 0.3333, 0.8333, 0.0702], ["C", 0.1667, 1.0, 0.0702], ["C", 0.3333, 0.3333, 0.0702], ["C", 0.5, 0.6667, 0.0702], ["C", 0.5, 0.1667, 0.0702], ["C", 0.6667, 0.5, 0.0702], ["C", 0.8333, 0.8333, 0.0702], ["C", 0.6667, 1.0, 0.0702], ["C", 0.8333, 0.3333, 0.0702], ["C", 0.0, 0.6667, 0.0702], ["C", 0.0, 0.1667, 0.0702], ["Si", 0.1667, 0.5, 0.1126], ["Si", 0.3333, 0.8333, 0.1126], ["Si", 0.1667, 1.0, 0.1126], ["Si", 0.3333, 0.3333, 0.1126], ["Si", 0.5, 0.6667, 0.1126], ["Si", 0.5, 0.1667, 0.1126], ["Si", 0.6667, 0.5, 0.1126], ["Si", 0.8333, 0.8333, 0.1126], ["Si", 0.6667, 1.0, 0.1126], ["Si", 0.8333, 0.3333, 0.1126], ["Si", 0.0, 0.6667, 0.1126], ["Si", 0.0, 0.1667, 0.1126], ["C", 0.1667, 0.6667, 0.1267], ["C", 0.3333, 0.0, 0.1267], ["C", 0.1667, 0.1667, 0.1267], ["C", 0.3333, 0.5, 0.1267], ["C", 0.5, 0.8333, 0.1267], ["C", 0.5, 0.3333, 0.1267], ["C", 0.6667, 0.6667, 0.1267], ["C", 0.8333, 0.0, 0.1267], ["C", 0.6667, 0.1667, 0.1267], ["C", 0.8333, 0.5, 0.1267], ["C", 0.0, 0.8333, 0.1267], ["C", 0.0, 0.3333, 0.1267], ["Si", 0.1667, 0.6667, 0.1689], ["Si", 0.3333, 0.0, 0.1689], ["Si", 0.1667, 0.1667, 0.1689], ["Si", 0.3333, 0.5, 0.1689], ["Si", 0.5, 0.8333, 0.1689], ["Si", 0.5, 0.3333, 0.1689], ["Si", 0.6667, 0.6667, 0.1689], ["Si", 0.8333, 0.0, 0.1689], ["Si", 0.6667, 0.1667, 0.1689], ["Si", 0.8333, 0.5, 0.1689], ["Si", 0.0, 0.8333, 0.1689], ["Si", 0.0, 0.3333, 0.1689], ["C", 1.0, 0.5, 0.1828], ["C", 0.1667, 0.8333, 0.1828], ["C", 0.0, 0.0, 0.1828], ["C", 0.1667, 0.3333, 0.1828], ["C", 0.3333, 0.6667, 0.1828], ["C", 0.3333, 0.1667, 0.1828], ["C", 0.5, 0.5, 0.1828], ["C", 0.6667, 0.8333, 0.1828], ["C", 0.5, 1.0, 0.1828], ["C", 0.6667, 0.3333, 0.1828], ["C", 0.8333, 0.6667, 0.1828], ["C", 0.8333, 0.1667, 0.1828], ["Si", 1.0, 0.5, 0.2252], ["Si", 0.1667, 0.8333, 0.2252], ["Si", 0.0, 0.0, 0.2252], ["Si", 0.1667, 0.3333, 0.2252], ["Si", 0.3333, 0.6667, 0.2252], ["Si", 0.3333, 0.1667, 0.2252], ["Si", 0.5, 0.5, 0.2252], ["Si", 0.6667, 0.8333, 0.2252], ["Si", 0.5, 1.0, 0.2252], ["Si", 0.6667, 0.3333, 0.2252], ["Si", 0.8333, 0.6667, 0.2252], ["Si", 0.8333, 0.1667, 0.2252], ["C", 0.1667, 0.6667, 0.2393], ["C", 0.3333, 0.0, 0.2393], ["C", 0.1667, 0.1667, 0.2393], ["C", 0.3333, 0.5, 0.2393], ["C", 0.5, 0.8333, 0.2393], ["C", 0.5, 0.3333, 0.2393], ["C", 0.6667, 0.6667, 0.2393], ["C", 0.8333, 0.0, 0.2393], ["C", 0.6667, 0.1667, 0.2393], ["C", 0.8333, 0.5, 0.2393], ["C", 0.0, 0.8333, 0.2393], ["C", 0.0, 0.3333, 0.2393], ["H", 0.1667, 0.6667, 0.2632], ["H", 0.3333, 0.0, 0.2632], ["H", 0.1667, 0.1667, 0.2632], ["H", 0.3333, 0.5, 0.2632], ["H", 0.5, 0.8333, 0.2632], ["H", 0.5, 0.3333, 0.2632], ["H", 0.6667, 0.6667, 0.2632], ["H", 0.8333, 0.0, 0.2632], ["H", 0.6667, 0.1667, 0.2632], ["H", 0.8333, 0.5, 0.2632], ["H", 0.0, 0.8333, 0.2632], ["H", 0.0, 0.3333, 0.2632], ["Al", 0.6151, 0.2628, 0.6872], ["O", 0.0593, 0.6488, 0.701], ["Al", 0.4747, 0.6752, 0.8757], ["O", 0.5178, 0.4083, 0.8095], ["Ga", 0.1538, 0.5428, 0.7111], ["O", 0.0866, 0.3693, 0.8081], ["O", 0.366, 0.8967, 0.8051], ["O", 0.6224, 0.0345, 0.9123], ["O", 0.3373, 0.8166, 0.9202], ["O", 0.7399, 0.708, 0.9119], ["O", 0.4756, 0.6742, 0.9154], ["O", 0.0044, 0.0093, 0.6479], ["Al", 0.1268, 0.6139, 0.8724], ["O", 0.0727, 0.8755, 0.804], ["O", 0.0378, 0.9093, 0.6999], ["Al", 0.8041, 0.461, 0.8472], ["Al", 0.0064, 0.8028, 0.8398], ["Al", 0.4844, 0.412, 0.8477], ["O", 0.2396, 0.9512, 0.7532], ["Al", 0.6526, 0.9989, 0.8747], ["O", 0.5837, 0.877, 0.6959], ["O", 0.4935, 0.9422, 0.7488], ["O", 0.7787, 0.136, 0.852], ["O", 0.8519, 0.6415, 0.8545], ["O", 0.166, 0.445, 0.7466], ["Al", 0.567, 0.5813, 0.9291], ["O", 0.8547, 0.16, 0.6504], ["Al", 0.1822, 0.6932, 0.9439], ["O", 0.0071, 0.3596, 0.698], ["O", 0.6458, 0.289, 0.9639], ["O", 0.6733, 0.4752, 0.7594], ["O", 0.7175, 0.1701, 0.7951], ["Al", 0.9456, 0.4236, 0.9275], ["Al", 0.0668, 0.4607, 0.7776], ["O", 0.1558, 0.8177, 0.9635], ["O", 0.0451, 0.1878, 0.8606], ["Al", 0.0231, 0.0564, 0.8867], ["O", 0.1209, 0.6437, 0.7818], ["O", 0.8355, 0.1731, 0.9623], ["O", 0.3133, 0.667, 0.8604], ["Al", 0.0544, 0.0255, 0.784], ["O", 0.494, 0.5111, 0.6473], ["O", 0.385, 0.3654, 0.7534], ["O", 0.3454, 0.2097, 0.651], ["Al", 0.8018, 0.0855, 0.8127], ["O", 0.0816, 0.5924, 0.9105], ["O", 0.2075, 0.2853, 0.6987], ["Al", 0.1449, 0.8355, 0.6889], ["O", 0.0918, 0.1286, 0.7484], ["O", 0.9537, 0.8946, 0.8658], ["O", 0.7018, 0.8242, 0.6495], ["Al", 0.7563, 0.7362, 0.8717], ["O", 0.1423, 0.3077, 0.9627], ["Al", 0.3515, 0.3558, 0.6713], ["O", 0.5668, 0.5852, 0.8638], ["O", 0.886, 0.0042, 0.9145], ["Al", 0.8844, 0.8834, 0.6739], ["O", 0.3409, 0.6895, 0.6491], ["Al", 0.4154, 0.8231, 0.6764], ["Al", 0.7157, 0.3209, 0.7772], ["Al", 0.3349, 0.8303, 0.8412], ["O", 0.4946, 0.4022, 0.9145], ["O", 0.9603, 0.0808, 0.8086], ["O", 0.9864, 0.4906, 0.648], ["O", 0.9871, 0.2951, 0.9124], ["Al", 0.1921, 0.829, 0.7824], ["O", 0.5072, 0.5212, 0.9645], ["Al", 0.5516, 0.5071, 0.7372], ["O", 0.8308, 0.7064, 0.9634], ["O", 0.8821, 0.8979, 0.7605], ["O", 0.6516, 0.3207, 0.65], ["O", 0.5116, 0.4869, 0.6986], ["Al", 0.7139, 0.8082, 0.7794], ["O", 0.88, 0.3678, 0.756], ["Al", 0.8294, 0.849, 0.9417], ["Ga", 0.9477, 0.2766, 0.8716], ["Al", 0.6916, 0.5391, 0.7961], ["O", 0.3311, 0.1737, 0.9634], ["O", 0.3443, 0.6694, 0.7074], ["O", 0.6527, 0.9192, 0.7969], ["Al", 0.0334, 0.2281, 0.6757], ["O", 0.4742, 0.1907, 0.7123], ["O", 0.1749, 0.3361, 0.6485], ["Al", 0.6366, 0.6345, 0.6726], ["O", 0.5398, 0.99, 0.6517], ["Al", 0.9652, 0.98, 0.7263], ["O", 0.6476, 0.8374, 0.8681], ["O", 0.7119, 0.1704, 0.7004], ["Al", 0.4032, 0.2652, 0.7839], ["O", 0.7406, 0.7099, 0.8068], ["O", 0.7605, 0.3317, 0.9149], ["O", 0.5142, 0.1843, 0.7768], ["Al", 0.7141, 0.0364, 0.6772], ["O", 0.1393, 0.8179, 0.6503], ["O", 0.4724, 0.9636, 0.8637], ["Al", 0.4861, 0.8122, 0.9429], ["O", 0.7729, 0.4285, 0.7014], ["O", 0.3279, 0.9052, 0.697], ["Al", 0.0122, 0.1656, 0.9394], ["Al", 0.6019, 0.3283, 0.9019], ["O", 0.1601, 0.1553, 0.9137], ["O", 0.8154, 0.6492, 0.6508], ["Al", 0.851, 0.3287, 0.7172], ["Al", 0.2118, 0.3076, 0.7376], ["O", 0.576, 0.6863, 0.7525], ["Ga", 0.425, 0.9874, 0.903], ["O", 0.786, 0.4488, 0.8085], ["O", 0.9775, 0.0025, 0.9637], ["O", 0.5252, 0.9911, 0.9634], ["Al", 0.6755, 0.1587, 0.9451], ["O", 0.1524, 0.7743, 0.8536], ["O", 0.6572, 0.8315, 0.9613], ["O", 0.8949, 0.048, 0.6961], ["O", 0.4362, 0.1573, 0.9073], ["O", 0.6251, 0.365, 0.8632], ["Al", 0.5403, 0.0155, 0.7854], ["Al", 0.1488, 0.2577, 0.825], ["Ga", 0.9003, 0.5539, 0.6734], ["O", 0.3281, 0.6815, 0.9646], ["O", 0.7613, 0.7483, 0.6989], ["O", 0.9621, 0.4532, 0.8603], ["O", 0.0181, 0.5133, 0.9622], ["Al", 0.3922, 0.0211, 0.7293], ["Al", 0.3361, 0.2303, 0.9277], ["O", 0.3045, 0.3458, 0.8489], ["Ga", 0.5026, 0.7863, 0.7313], ["O", 0.2277, 0.1739, 0.7998]]}, "definitions": "The barrier for holes is the channel's valence edge less the insulator's, and that for electrons is the insulator's conduction edge less the channel's. By our own rule, the glass's valence edge passes over one filled level for every 20 anions, which in oxides usually puts it 0.2 to 0.7 eV under the highest, and with nitrogen can put it further. Its conduction edge passes over up to as many empty levels that are spread over fewer than ten atoms.", "notes_on_the_results": {"known_limit": "Against 12 measured cases on GaN and SiC, ten of this method's conduction edges were within about 0.8 eV, as often high as low. MgO's was about 3 eV too low, and that of an oxide of Al and Ti 1.5 eV too high. So a change in the barrier for electrons between insulators was no better than predicting none. "}, "run_times": ["r²SCAN and HSE06 on the channel's crystal (8 atoms): 8 s on 16 vCPUs (Intel Xeon).", "melt, quench and vibrations of the glass with PET-MAD, 6 runs (125 atoms): 2,882 to 3,469 s each on 4 vCPUs (AMD EPYC).", "r²SCAN relaxation of the glass in the DFT code, 6 runs (125 atoms): 82 to 259 s each on 16 vCPUs (AMD EPYC).", "levels of the glass in the DFT code, once with HSE06 and twice with dielectric-dependent PBE0, 6 runs (125 atoms): 186 to 327 s each on 16 vCPUs (AMD EPYC).", "melt and quench of the insulator on the channel with PET-MAD, 10 runs (295 atoms): 742 to 1,776 s each on 16 vCPUs (AMD EPYC, Intel Xeon).", "r²SCAN relaxation of the stack in the DFT code, 10 runs (391 atoms): 136 to 363 s each on 16 vCPUs (AMD EPYC, Intel Xeon)."]}